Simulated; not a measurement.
{"material": "Co(0001) on MgB₂(10−11) (aluminium diboride structure)", "family": "metal films on ceramics with which they would react", "design": {"metal": "Co(0001)", "substrate": "MgB2(10-11)"}, "interface": "Co(0001) on MgB₂(10−11) (aluminium diboride structure)", "metal_structure": "hcp", "model": "A clean film on a clean face, at 0 K. It is strained to a common cell with at least six of its atoms to a layer, and never to a smaller one or a multiple of that, even where the two lattices match, so it usually meets the face at many different sites. The work of adhesion is the work to part them, or twice the metal's surface energy if that is less. The contact angle follows from it by the Young–Dupré equation.", "method": "r²SCAN+rVV10 with PAW at 450 eV, in the DFT code. The learned potential PET-MAD searched for the face's reconstruction and the film's placing, and DFT relaxed the lowest that it found, with the ceramic's lower half held and the film's outer layers rigid. There is no dipole correction. Each material's crystal and surface energy, and an insulator's band edges, were calculated once beforehand, and aren't among this design's timed runs.", "check_against_measurements": {"summary": "This method failed its check. On 45 pairs that would react, changes in the work of adhesion were 1.3 J/m² from those of liquid drops, mostly read at second hand, where 0.45 was allowed and predicting none gives 0.94. Under half of the large changes had the right sign. The drops' works were divided by 0.78, for temperature. A real drop lies on the products of its reaction, while this film lies on the unreacted crystal. The angle was not scored, and the height and any barrier are unchecked.", "properties": {}}, "warnings": ["The pair was screened for reactions by a potential with no spin, which can miss this metal's."], "work_of_adhesion_J_per_m2": 3.61, "work_to_part_J_per_m2": 3.61, "work_to_part_before_sides_relax_J_per_m2": 4.45, "work_to_part_by_PET_MAD_J_per_m2": 4.46, "given_back_as_sides_relax_J_per_m2": {"film": 0.26, "ceramic": 0.58}, "contact_angle_degrees": 65, "metal_surface_energy_J_per_m2": 2.55, "ceramic_surface_energy_mean_of_both_faces_J_per_m2": 2.13, "first_layer_above_highest_ceramic_atom_angstrom": 1.63, "first_layer_to_nearest_ceramic_atom": {"Co–B": {"least_angstrom": 2.03, "mean_angstrom": 2.24, "film_atoms": 13, "film_atoms_near_the_least": 10, "near_means_within_angstrom": 0.35}, "Co–Mg": {"least_angstrom": 2.47, "mean_angstrom": 2.65, "film_atoms": 13, "film_atoms_near_the_least": 11, "near_means_within_angstrom": 0.35}}, "in_the_top_angstrom_of_a_cell_of_the_bare_face": "2 B and 1 Mg", "area_angstrom2": 67.4, "film_principal_strains": [-0.0035, -0.0104], "angle_as_laid_between_film_shortest_in_plane_bond_and_face_shortest_repeat_degrees": 16.0, "k_mesh": [3, 3, 1], "crystals": ["MgB₂ is indexed in P6/mmm, with a = 3.067 Å, c = 3.504 Å, as DFT relaxed it. It started from the Crystallography Open Database's entry 1000026, which PET-MAD relaxed first."], "structure_relaxed_by_PET_MAD": {"cell_angstrom": [[-8.303, 2.896, 0.0], [-6.677, -5.793, 0.0], [0.0, 0.0, 25.437]], "elements": ["B", "B", "B", "B", "B", "Mg", "Mg", "Mg", "Mg", "Mg", "B", "B", "B", "B", "B", "B", "B", "B", "B", "B", "Mg", "Mg", "Mg", "Mg", "Mg", "B", "B", "B", "B", "B", "B", "B", "B", "B", "B", "Mg", "Mg", "Mg", "Mg", "Mg", "B", "B", "B", "B", "B", "B", "B", "B", "B", "B", "Mg", "Mg", "Mg", "Mg", "Mg", "B", "B", "B", "B", "B", "Co", "Co", "Co", "Co", "Co", "Co", "Co", "Co", "Co", "Co", "Co", "Co", "Co", "Co", "Co", "Co", "Co", "Co", "Co", "Co", "Co", "Co", "Co", "Co", "Co", "Co", "Co", "Co", "Co", "Co", "Co", "Co", "Co", "Co", "Co", "Co", "Co", "Co", "Co", "Co", "Co", "Co", "Co", "Co", "Co", "Co", "Co", "Co", "Co", "Co", "Co", "Co"], "positions_angstrom": [[-8.395, -0.322, 5.5], [-4.749, -3.219, 5.5], [-9.406, -3.219, 5.5], [-7.385, 2.574, 5.5], [-3.739, -0.322, 5.5], [-6.136, -1.11, 5.688], [-10.792, -1.11, 5.688], [-7.146, -4.006, 5.688], [-5.125, 1.786, 5.688], [-1.479, -1.11, 5.688], [-8.489, -1.913, 5.85], [-13.145, -1.913, 5.85], [-2.822, 0.983, 5.85], [-7.478, 0.983, 5.85], [-3.832, -1.913, 5.85], [-7.519, -2.251, 7.472], [-12.176, -2.251, 7.472], [-1.852, 0.645, 7.472], [-6.509, 0.645, 7.472], [-2.863, -2.251, 7.472], [-8.894, -0.146, 7.854], [-5.248, -3.043, 7.854], [-9.905, -3.043, 7.854], [-7.884, 2.75, 7.854], [-4.238, -0.146, 7.854], [-6.59, -0.95, 8.158], [-11.247, -0.95, 8.158], [-7.6, -3.846, 8.158], [-5.58, 1.946, 8.158], [-1.933, -0.95, 8.158], [-5.569, -1.312, 9.594], [-10.247, -1.297, 9.601], [-6.572, -4.194, 9.583], [-4.562, 1.59, 9.562], [-9.207, 1.583, 9.561], [-7.926, -2.097, 9.942], [-12.578, -2.11, 9.917], [-2.238, 0.777, 9.893], [-6.897, 0.776, 9.914], [-3.263, -2.105, 9.931], [-9.233, -0.03, 10.3], [-5.613, -2.91, 10.344], [-10.261, -2.932, 10.325], [-8.208, 2.852, 10.263], [-4.556, -0.03, 10.255], [-8.266, -0.348, 11.808], [-4.736, -3.191, 12.055], [-9.281, -3.27, 11.77], [-13.867, -3.274, 11.676], [-3.529, -0.358, 11.657], [-5.914, -1.14, 11.935], [-10.61, -1.144, 11.931], [-6.981, -4.135, 11.864], [-4.874, 1.616, 11.915], [-1.211, -1.237, 11.906], [-8.409, -1.963, 12.538], [-13.092, -1.982, 12.507], [-2.47, 0.828, 12.378], [-7.145, 0.91, 12.423], [-3.592, -1.872, 12.508], [-12.092, -1.25, 13.999], [-14.476, -1.033, 14.109], [-16.101, -2.923, 14.044], [-17.404, -5.057, 14.09], [-17.041, -0.742, 13.793], [-18.526, -2.9, 13.786], [-19.847, -4.868, 14.046], [-19.444, -0.551, 14.191], [-20.912, -2.563, 14.046], [-22.236, -4.625, 14.129], [-21.943, -0.434, 13.804], [-23.337, -2.446, 13.915], [-17.978, 1.417, 14.168], [-18.692, -5.633, 16.02], [-14.434, 0.36, 16.037], [-15.856, -1.608, 15.968], [-17.285, -3.623, 15.966], [-16.867, 0.566, 16.028], [-18.268, -1.446, 15.956], [-19.705, -3.424, 15.96], [-19.315, 0.846, 16.03], [-20.745, -1.189, 15.984], [-22.142, -3.174, 15.992], [-13.42, -1.89, 16.001], [-14.863, -3.866, 15.924], [-24.548, -2.968, 16.028], [-12.153, -1.264, 17.933], [-14.582, -1.041, 17.933], [-15.998, -3.046, 17.933], [-17.414, -5.051, 17.933], [-17.012, -0.818, 17.933], [-18.428, -2.823, 17.933], [-19.844, -4.828, 17.933], [-19.442, -0.595, 17.933], [-20.858, -2.6, 17.933], [-22.274, -4.606, 17.933], [-21.872, -0.372, 17.933], [-23.288, -2.378, 17.933], [-18.026, 1.41, 17.933], [-18.696, -5.645, 19.937], [-14.448, 0.37, 19.937], [-15.864, -1.635, 19.937], [-17.28, -3.64, 19.937], [-16.878, 0.593, 19.937], [-18.294, -1.412, 19.937], [-19.71, -3.417, 19.937], [-19.308, 0.816, 19.937], [-20.724, -1.189, 19.937], [-22.14, -3.194, 19.937], [-13.435, -1.858, 19.937], [-14.85, -3.863, 19.937], [-24.569, -2.972, 19.937]]}, "structure_relaxed_by_DFT": {"cell_angstrom": [[-8.303, 2.896, 0.0], [-6.677, -5.793, 0.0], [0.0, 0.0, 25.437]], "elements": ["B", "B", "B", "B", "B", "Mg", "Mg", "Mg", "Mg", "Mg", "B", "B", "B", "B", "B", "B", "B", "B", "B", "B", "Mg", "Mg", "Mg", "Mg", "Mg", "B", "B", "B", "B", "B", "B", "B", "B", "B", "B", "Mg", "Mg", "Mg", "Mg", "Mg", "B", "B", "B", "B", "B", "B", "B", "B", "B", "B", "Mg", "Mg", "Mg", "Mg", "Mg", "B", "B", "B", "B", "B", "Co", "Co", "Co", "Co", "Co", "Co", "Co", "Co", "Co", "Co", "Co", "Co", "Co", "Co", "Co", "Co", "Co", "Co", "Co", "Co", "Co", "Co", "Co", "Co", "Co", "Co", "Co", "Co", "Co", "Co", "Co", "Co", "Co", "Co", "Co", "Co", "Co", "Co", "Co", "Co", "Co", "Co", "Co", "Co", "Co", "Co", "Co", "Co", "Co", "Co", "Co", "Co"], "positions_angstrom": [[-8.395, -0.322, 5.5], [-4.749, -3.219, 5.5], [-9.406, -3.219, 5.5], [-7.385, 2.574, 5.5], [-3.739, -0.322, 5.5], [-6.136, -1.11, 5.688], [-10.792, -1.11, 5.688], [-7.146, -4.006, 5.688], [-5.125, 1.786, 5.688], [-1.479, -1.11, 5.688], [-8.489, -1.913, 5.85], [-13.145, -1.913, 5.85], [-2.822, 0.983, 5.85], [-7.478, 0.983, 5.85], [-3.832, -1.913, 5.85], [-7.519, -2.251, 7.472], [-12.176, -2.251, 7.472], [-1.852, 0.645, 7.472], [-6.509, 0.645, 7.472], [-2.863, -2.251, 7.472], [-8.894, -0.146, 7.854], [-5.248, -3.043, 7.854], [-9.905, -3.043, 7.854], [-7.884, 2.75, 7.854], [-4.238, -0.146, 7.854], [-6.59, -0.95, 8.158], [-11.247, -0.95, 8.158], [-7.6, -3.846, 8.158], [-5.58, 1.946, 8.158], [-1.933, -0.95, 8.158], [-5.571, -1.304, 9.608], [-10.237, -1.293, 9.615], [-6.578, -4.194, 9.604], [-4.566, 1.594, 9.589], [-9.21, 1.586, 9.597], [-7.932, -2.091, 9.949], [-12.582, -2.105, 9.937], [-2.246, 0.779, 9.906], [-6.907, 0.786, 9.938], [-3.268, -2.099, 9.952], [-9.25, -0.021, 10.309], [-5.619, -2.901, 10.325], [-10.282, -2.916, 10.315], [-8.233, 2.868, 10.287], [-4.579, -0.019, 10.269], [-8.257, -0.357, 11.854], [-4.66, -3.207, 11.943], [-9.272, -3.245, 11.76], [-13.884, -3.253, 11.71], [-3.536, -0.35, 11.679], [-5.898, -1.143, 11.989], [-10.607, -1.14, 11.97], [-6.961, -4.094, 11.915], [-4.904, 1.655, 11.958], [-1.23, -1.216, 11.977], [-8.372, -1.977, 12.49], [-13.044, -1.957, 12.449], [-2.557, 0.893, 12.336], [-7.193, 0.928, 12.437], [-3.601, -1.884, 12.496], [-12.092, -1.298, 14.137], [-14.473, -1.036, 14.251], [-16.074, -2.903, 14.202], [-17.389, -5.075, 14.202], [-17.002, -0.761, 13.853], [-18.499, -2.914, 13.868], [-19.817, -4.891, 14.191], [-19.398, -0.54, 14.319], [-20.888, -2.553, 14.166], [-22.216, -4.646, 14.225], [-21.899, -0.414, 13.886], [-23.316, -2.407, 14.106], [-17.942, 1.424, 14.255], [-18.654, -5.656, 16.138], [-14.396, 0.376, 16.186], [-15.812, -1.612, 16.14], [-17.26, -3.654, 16.108], [-16.833, 0.555, 16.132], [-18.215, -1.465, 16.063], [-19.669, -3.41, 16.09], [-19.249, 0.83, 16.189], [-20.704, -1.198, 16.134], [-22.112, -3.193, 16.121], [-13.37, -1.912, 16.104], [-14.819, -3.86, 16.05], [-24.517, -2.963, 16.175], [-12.112, -1.259, 18.179], [-14.542, -1.036, 18.179], [-15.958, -3.041, 18.179], [-17.374, -5.046, 18.179], [-16.972, -0.813, 18.179], [-18.388, -2.818, 18.179], [-19.803, -4.824, 18.179], [-19.401, -0.59, 18.179], [-20.817, -2.596, 18.179], [-22.233, -4.601, 18.179], [-21.831, -0.368, 18.179], [-23.247, -2.373, 18.179], [-17.986, 1.415, 18.179], [-18.656, -5.64, 20.183], [-14.408, 0.375, 20.183], [-15.824, -1.63, 20.183], [-17.24, -3.635, 20.183], [-16.838, 0.598, 20.183], [-18.253, -1.407, 20.183], [-19.669, -3.412, 20.183], [-19.267, 0.821, 20.183], [-20.683, -1.184, 20.183], [-22.099, -3.19, 20.183], [-13.394, -1.853, 20.183], [-14.81, -3.858, 20.183], [-24.529, -2.967, 20.183]]}, "notes_on_the_results": {"warnings": ["The ceramic's top, from which the height is taken, is at its highest B, and 0.24 Å above the bare face's. Of the atoms in its outer 1 Å, 4 of 10 B have risen by 0.18 to 0.24 Å, 3 of 10 B have sunk by 0.15 to 0.23 Å and 5 of 5 Mg have sunk by 0.11 to 0.18 Å. The rest have kept their heights within 0.1 Å.", "By PET-MAD's energies of known phases, these two would react, by 0.34 eV an atom. This is their contact before any new phase has grown."]}, "run_times": ["search of a film's placings with PET-MAD (112 atoms): 79 s on 16 vCPUs (AMD EPYC).", "r²SCAN+rVV10 relaxation of a slab (112 atoms): 319 s on 60 vCPUs (Intel Xeon).", "r²SCAN+rVV10 relaxation of a slab, 4 runs (52 to 60 atoms): 62 to 967 s each on 16 vCPUs (Intel Xeon)."]}